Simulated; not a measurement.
{"formula": "ScMn2CP", "space_group": "Cmcm", "property": "electric field gradients and quadrupole couplings", "method": {"name": "r²SCAN", "program": "dft", "known_error": "In our tests on 74 crystals, none a known magnet or with a U, 83 quadrupole couplings lay typically 10% from the measured ones, but small ones can be far off, and in four salts with nearly degenerate d orbitals Fe's Mössbauer splittings were mostly 1.6 to 3 times too large."}, "notes": ["The gradients are for atoms at rest. Vzz is the tensor's principal value of largest size. A coupling is the size of eQVzz/h, for the isotope's tabulated quadrupole moment Q (Stone, IAEA, INDC(NDS)-0833, 2021).", "The gradients are those of the magnetic state, whose order, uneven filling of the orbitals or slight distortion can give a site a gradient or an asymmetry that the structure's symmetry forbids. Where it makes a site's atoms differ, the largest is given. An NQR line leaves out the hyperfine field of that order, which would split it.", "The remaining notes are on the crystal's structure and ground state.", "r²SCAN can give a metal moments that are too large, or that the real one lacks, and can choose the wrong order."], "caution": "Some of these results are doubtful; see the notes after them.", "values": {"sites": {"Sc": {"Vzz_1e21_V_per_m2": 3.64, "asymmetry": 0.01, "Vzz_axis": "along b", "isotope": "45Sc", "quadrupole_coupling_size_MHz": 19.4, "highest_NQR_line_MHz": 4.15}, "Mn": {"Vzz_1e21_V_per_m2": 3.16, "asymmetry": 0.58, "isotope": "55Mn", "quadrupole_coupling_size_MHz": 25.2, "highest_NQR_line_MHz": 7.15}, "C": {"Vzz_1e21_V_per_m2": -2.4, "asymmetry": 0.11}, "P": {"Vzz_1e21_V_per_m2": 2.38, "asymmetry": 0.38}}}, "structure": {"cell": {"a": 3.464, "b": 10.774, "c": 6.774}, "sites": [["Sc", "4c", 0, 0.4654, 0.25], ["Mn", "8f", 0, 0.1659, 0.0538], ["C", "4a", 0, 0, 0], ["P", "4c", 0, 0.7364, 0.25]], "relaxed_in": "r²SCAN", "starting_structure": "a calculated one from the Alexandria database"}, "ground_state": {"method": "r²SCAN", "program": "dft", "energy_above_hull_meV_per_atom": 58, "magnetic_order": "antiferromagnetic"}, "notes_on_the_results": {"notes": ["At Mn, C and P, a coarser mesh of k-points may change the gradient by up to a quarter, or by 0.04 × 10²¹ V/m² where it is small."]}, "run_times": {"this_property": ["r²SCAN single point with electric field gradients, 2 runs (10 atoms, spin-polarised): 81 s (1,500 k-points) and 2.6 min (3,072 k-points) on 16 vCPUs (AMD EPYC)."]}}